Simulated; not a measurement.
{"formula": "HfPt2Cu", "space_group": "P4/mmm", "property": "orbital make-up of the electronic states", "method": {"name": "r²SCAN, with Löwdin's projections of the states", "program": "our DFT code", "known_error": "In our tests on 61 crystals, our DFT code and VASP agreed within 0.05 eV on a centre and 1 point on a share nine times in ten, but another choice of orbitals often changes a share by 10 to 60% of itself, and typically moves a centre by 0.1 eV, or by 0.3 for an early metal's d and 0.7 for a metal's p."}, "notes": ["Our DFT code projects the states on free atoms' orbitals, made orthogonal by Löwdin's method, and our own script averages over energy, so counts and shares are approximate.", "A shell's centre is the mean energy of the middle 80% of its filled states, over all its element's atoms, and its marks are the means around their 10% and 90% points. Its count includes its share of the bonds, so a formally empty shell has one too.", "Energies are from the Fermi level, and states are counted down to −12 eV, or −17 for Hf 5d. A shell may have gaps between its marks, so its centre is a mean and needn't be a level. Weight in a distant band can pull a mark far out, and the centre too.", "Densities of states are of both spins, and are converged to about 5%, except beside narrow peaks and in dips. Those at the Fermi level are averaged over about 0.1 eV, so beside a steep edge they take in its tail.", "These states are calculated without spin–orbit coupling, which would split Hf 5d and Pt 5d."], "caution": "Some of these results are doubtful; see the notes after them.", "values": {"filled_shells": {"Hf 5d": {"electrons_per_atom": 2.9, "centre_eV": -3.79, "lower_mark_eV": -6.1, "upper_mark_eV": -1.1}, "Pt 5d": {"electrons_per_atom": 9.0, "centre_eV": -3.9, "lower_mark_eV": -5.8, "upper_mark_eV": -1.8}, "Cu 3d": {"electrons_per_atom": 9.7, "centre_eV": -2.79, "lower_mark_eV": -4.6, "upper_mark_eV": -1.8}}, "states_at_the_fermi_level_per_eV_per_atom": 0.23, "mean_states_per_eV_per_atom_in_ranges_from_the_fermi_level": {"−1.5 to 0 eV": 0.4, "−0.3 to 0 eV": 0.25, "0 to 0.3 eV": 0.23, "0 to 1.5 eV": 0.44}, "shares_at_the_fermi_level_percent": {"Hf 5d": 31, "Pt 5d": 23, "Cu 3d": 4, "the rest": 42}, "states_at_the_fermi_level_per_eV_per_atom_of_its_element": {"Hf 5d": 0.29, "Pt 5d": 0.11, "Cu 3d": 0.034}}, "structure": {"cell": {"a": 3.362, "c": 5.583}, "sites": [["Hf", "1a", 0, 0, 0], ["Pt", "2h", 0.5, 0.5, 0.2615], ["Cu", "1b", 0, 0, 0.5]], "relaxed_in": "r²SCAN", "starting_structure": "a calculated one from the Alexandria database"}, "ground_state": {"method": "r²SCAN", "program": "our DFT code", "energy_above_hull_meV_per_atom": 37, "magnetic_order": "none"}, "notes_on_the_results": {"notes": ["Within 1.5 eV of the Fermi level the density of states, per eV and atom and averaged over about 0.1 eV, is highest (0.91) at the upper end of that range. Within 1.5 eV of the Fermi level it is lowest (0.21) at −0.55 eV.", "The rest of the states lies in shells that aren't named, such as most elements' outer s, or in no orbital, as between the atoms. At the Fermi level it is so large that the named shells are a poor description. Most metals' empty p shells aren't projected on, so their neighbours' counts and shares take in part of that weight.", "The remaining notes are on the crystal's structure and ground state.", "The crystal lies 37 meV per atom above another structure of this formula, one from OQMD in space group I4/mmm."]}, "run_times": {"this_property": ["Our DFT code, r²SCAN single point with density of states (4 atoms, 847 k-points, 4,800-point k-mesh for the density of states): 31 s on 4 vCPUs (Intel Xeon)."]}}